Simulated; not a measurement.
{"formula": "BaCo2(PO4)2", "space_group": "R-3", "property": "orbital make-up of the electronic states", "method": {"name": "r²SCAN+U (U = 2.3 eV on Co), with Löwdin's projections of the states", "program": "our DFT code", "known_error": "In our tests on eleven compounds of Cr to Ni, VASP's U, which acts on other orbitals than our DFT code's, gave the d states 1 to 9 points more of the valence edge, in one made the lowest empty state another band's, and moved the d states' centre up by up to 0.4 eV and the anion's p down by up to 0.6 in the five where those were compared, while another choice of orbitals often changes a share by 10 to 60% of itself."}, "notes": ["Our DFT code projects the states on free atoms' orbitals, made orthogonal by Löwdin's method, and our own script averages over energy, so counts and shares are approximate.", "A shell's centre is the mean energy of the middle 80% of its filled states, over all its element's atoms, and its marks are the means around their 10% and 90% points. Its count includes its share of the bonds, so a formally empty shell has one too.", "What a shell has below the lowest energy that is counted, as in the 2s bands of N, O and F, is left out, so its count can be short.", "Energies are from the valence-band top, and states are counted down to −12 eV, or −17 for Ba 5p. A shell may have gaps between its marks, so its centre is a mean and needn't be a level. Weight in a distant band can pull a mark far out, and the centre too.", "The U lowers the filled states of the shell that it acts on and raises the empty ones, so these figures depend on its size.", "The shares of the highest filled and the lowest empty state are means over any states that are degenerate with them. Those within 0.3 eV can differ, since a flatter band nearby can outweigh that state.", "The rest of the states lies in shells that aren't named, such as most elements' outer s, or in no orbital, as between the atoms. Most metals' empty p shells aren't projected on, so their neighbours' counts and shares take in part of that weight.", "The empty d shell of Ba is projected on for the shares, and not for the counts.", "The d shell of Ba is wide enough to take in part of the neighbours' states, so its weight in the filled states can be too high.", "These states are calculated without spin–orbit coupling, which would split Ba 5p.", "The remaining notes are on the crystal's structure and ground state.", "In our tests on oxides, the gap in r²SCAN with a U missed measured ones by 0.5 eV on average, and was about as often too wide as too narrow.", "r²SCAN+U can choose the wrong magnetic order, or give one to a crystal that really has none."], "caution": "The crystal's structure or ground state is in some doubt; see the notes after the results.", "structure": {"cell": {"a": 4.86, "c": 23.267}, "sites": [["Ba", "3a", 0, 0, 0], ["Co", "6c", 0, 0, 0.1703], ["P", "6c", 0, 0, 0.4256], ["O", "6c", 0, 0, 0.3605], ["O", "18f", 0.0116, 0.309, 0.5526]], "relaxed_in": "r²SCAN+U (U = 2.3 eV on Co)", "starting_structure": "a calculated one from the Materials Project"}, "values": {"filled_shells": {"Ba 5p": {"electrons_per_atom": 6.0, "centre_eV": -11.16, "lower_mark_eV": -11.3, "upper_mark_eV": -10.5}, "Co 3d": {"electrons_per_atom": 7.2, "centre_eV": -2.85, "lower_mark_eV": -5.8, "upper_mark_eV": -0.6}, "P 3p": {"electrons_per_atom": 1.1, "centre_eV": -5.98, "lower_mark_eV": -7.5, "upper_mark_eV": -3.1}, "O 2p": {"electrons_per_atom": 5.1, "centre_eV": -3.78, "lower_mark_eV": -7.4, "upper_mark_eV": -1.3}}, "shares_within_0.3_eV_of_the_valence_band_top_percent": {"Co 3d": 70, "O 2p": 29, "the rest": 1}, "shares_within_0.3_eV_of_the_conduction_band_bottom_percent": {"Co 3d": 92, "O 2p": 5, "P 3p": 1, "the rest": 1}, "shares_of_the_highest_filled_state_percent": {"Co 3d": 70, "O 2p": 30}, "shares_of_the_lowest_empty_state_percent": {"Co 3d": 93, "O 2p": 3, "P 3p": 2, "the rest": 2}, "other_spins_edge_below_the_valence_band_top_eV": 0.35, "other_spins_edge_above_the_conduction_band_bottom_eV": 1.77, "top_and_bottom_have_opposite_spins": false}, "ground_state": {"method": "r²SCAN+U", "program": "our DFT code", "energy_above_hull_meV_per_atom": 0, "magnetic_order": "ferromagnetic", "kind_of_order_is_decided_in_this_method": false}, "notes_on_the_results": {"notes": ["The highest energy at which Ba 5p holds most of the states is −11.05 eV, and the next band begins 1.40 eV above that.", "The remaining notes are on the crystal's structure and ground state.", "The crystal's relaxation began in space group P-1 with 13 atoms in the primitive cell, and ended within 0.03 Å of the higher symmetry of space group R-3.", "The magnetic order is undecided, since the lowest states are too close to rank with confidence.", "The electrons with a U may settle in several states, and this is the lowest that a search found in this cell."]}, "run_times": {"this_property": ["Our DFT code, r²SCAN+U single point with density of states, 2 runs (13 atoms, 7×7×7 k-mesh, 14×14×14 k-mesh for the density of states, spin-polarised): 59 to 60 s each on 16 vCPUs (AMD EPYC).", "Of these, the runs added for the analysis of the shells (methods run: r²SCAN+U) used 16 vCPU-minutes.", "Of these, the runs added for the analysis of the band edges (methods run: r²SCAN+U) used 16 vCPU-minutes.", "A calculation may also rest on runs that weren't added for it."]}}